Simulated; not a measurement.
{"formula": "TiNiZn5", "space_group": "P4/mmm", "property": "magnetic moments under pressure", "method": {"name": "r²SCAN, from cells of slightly less and more volume with the shape and atoms relaxed, at 0 K", "program": "dft", "known_error": "In our tests of r²SCAN on three strongly magnetic metals, the net moment's fall with pressure was within 12% of the measured one in two of them, but three times too small in YFe₂, and in 29 crystals whose d ln m/d ln V was 1 or more, another meta-GGA found no magnetic order in half, and typically differed by a factor of two in the rest."}, "caution": "The crystal's structure or ground state is in some doubt; see the notes after the results.", "structure": {"cell": {"a": 4.088, "c": 6.088}, "sites": [["Ti", "1a", 0, 0, 0], ["Ni", "1b", 0, 0, 0.5], ["Zn", "1c", 0.5, 0.5, 0], ["Zn", "4i", 0, 0.5, 0.2875]], "relaxed_in": "r²SCAN", "starting_structure": "a calculated one from the Alexandria database"}, "values": {"log_moment_slope_with_log_volume": 2.44, "hydrostatic_bulk_modulus_GPa": 111}, "ground_state": {"method": "r²SCAN", "program": "dft", "energy_above_hull_meV_per_atom": 33, "magnetic_order": "antiferromagnetic"}, "notes_on_the_results": {"notes": ["With 2% less and more volume (steps of 0.02 in ln V), and the shape and atoms relaxed, in the same magnetic order, the pressure changes by +2.32 and −2.11 GPa, which is a bulk modulus of 111 GPa. Each 1% of volume changes a by 0.37% and c by 0.26%.", "The integral of the spin density's size, which is 0.20 μB per atom, changes by −4.85% when squeezed and by +4.90% when stretched, so d ln m/d ln V is 2.44.", "The remaining notes are on the crystal's structure and ground state.", "Only some starts reach its moments, and DFT often gives such a metal moments that the real one lacks, so this one's may not be real."]}, "run_times": {"this_property": ["r²SCAN relaxation in a fixed cell, 5 runs (14 atoms, 432 k-points, spin-polarised): from 13 s (1 step) to 20 s (3 steps) on 16 vCPUs (AMD EPYC), summing to 87 s."]}}